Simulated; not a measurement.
{"formula": "BePo", "space_group": "F-43m", "property": "large polarons", "method": {"name": "r²SCAN, by Fröhlich's model and Feynman's solution of it, from the band masses, the Born charges and the vibrations at Γ", "program": "dft", "known_error": "In our tests on six simple semiconductors and halides, the electrons' coupling lay within 20% of the value that follows from measurements in five (listed by Devreese, arXiv:cond-mat/0004497) and was half of it in CuCl (whose measured phonon we took from memory), and holes, edges of d or f bands and compounds of Pb, Bi or Po weren't tested."}, "notes": ["Spin–orbit coupling is left out. Where an edge is made of the levels of Po, other than s levels, it can change that carrier's mass severalfold, and the other values change with the mass.", "Masses are in electron masses, at the polar phonons' energy from each band edge, and α is the Fröhlich coupling. The model leaves out short-range forces, which can trap a carrier whatever its α.", "The remaining notes are on the crystal's structure and ground state.", "Nearly all the compounds of Po from which the hull is built are copies of like elements' compounds, so a missing competing phase is likelier than usual.", "Without spin–orbit coupling, the gap in r²SCAN of a compound of Pb, Bi or Po can be far wider than the real one, as it is in PbTe and Bi₂Te₃.", "With spin–orbit coupling a gap in r²SCAN is usually too narrow, so it needn't be nearer the real one than the gap without."], "values": {"electron_frohlich_coupling": 0.163, "electron_polaron_binding_meV": 9.3, "electron_polaron_mass_m_e": 0.37, "hole_frohlich_coupling": 0.162, "hole_polaron_binding_meV": 9.3, "hole_polaron_mass_m_e": 0.4, "mean_longitudinal_polar_phonon_meV": 57}, "structure": {"cell": {"a": 5.87}, "sites": [["Be", "4a", 0, 0, 0], ["Po", "4c", 0.25, 0.25, 0.25]], "relaxed_in": "r²SCAN", "starting_structure": "a calculated one from the Materials Cloud three-dimensional crystals database, as copied in the data set Massive Atomic Diversity"}, "ground_state": {"method": "r²SCAN", "program": "dft", "energy_above_hull_meV_per_atom": 0, "magnetic_order": "none"}, "notes_on_the_results": {"notes": ["ε∞ is 8.37 and ε₀ is 9.74, and 1/ε∞ − 1/ε₀, as a mean over directions, is 0.0167. The longitudinal polar modes that screen most lie at about 57 meV.", "Electrons, at X: the conductivity mass is 0.35, and α uses ⟨√m⟩² = 0.40. Summed over the polar modes, α is 0.16, and with a mean phonon of 57 meV the length √(ħ/2mω) is 13.0 Å. The polaron is bound by 9.3 meV, and its mass is 0.37. With the band's anisotropy, the coupling is taken to add to the polaron's mass as α = 0.19 would in a round band. By direction and band, the masses run from about 0.25 to 1.2 or more, so one mass stands for them only roughly.", "Holes, at Γ: the conductivity mass is 0.38, and α uses ⟨√m⟩² = 0.39, over 3 bands. Summed over the polar modes, α is 0.16, and with a mean phonon of 57 meV the length √(ħ/2mω) is 13.0 Å. The polaron is bound by 9.3 meV, and its mass is 0.40. With the band's anisotropy, the coupling is taken to add to the polaron's mass as α = 0.18 would in a round band. By direction and band, the masses run from about 0.081 to 1.8 or more, so one mass stands for them only roughly."]}, "run_times": {"this_property": ["r²SCAN DFPT Γ-point phonons, permittivity and Born charges with their ground state (2 atoms, 7×7×7 k-mesh, 8×8×8 k-mesh for the field's response in a reduced basis, 12×12×12 k-mesh for the sum of the electric susceptibility): 32 s on 4 vCPUs (Intel Xeon 6975P-C).", "r²SCAN single point with band energies, 2 runs (2 atoms, 6×6×6 k-mesh): 4 s (bands at 56 k-points) and 4 s (bands at 49 k-points) on 4 vCPUs (Intel Xeon).", "Together these used 2.7 vCPU-minutes."]}}